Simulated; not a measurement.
{"series": "CHC*, on the clean faces of conductors", "what_changes": "the face", "about": "These values are gathered from the members' own records, and the series may have further members that aren't given here. A pair of members is compared in the methods that have both. The methods disagree on it if two put it in opposite orders, each by more than any stated margin, and it's otherwise too close to tell if one is within that margin. Signs are counted likewise. A percentage is null where the mean size is within the margin. Agreement between methods doesn't show that they're right.", "quantities": [{"quantity": "the energy of 2 CH4(g) → CHC* + 3.5 H2(g), in eV", "methods_and_checks": ["Plane-wave PAW DFT. rev-vdW-DF2 made the structures and vibrations, from starts that learned potentials proposed, and r²SCAN+rVV10, optB88-vdW and RPBE are single points on those structures. optB88-vdW is close kin to rev-vdW-DF2, so their agreement shows little, and RPBE has no dispersion, so it binds large fragments too weakly. A star marks what is adsorbed. Each fragment is alone in its cell on a clean face, where a film that grows is crowded and rough. Energies are electronic, with no zero-point energy unless they say so. Against 9 binding energies of H, O and small molecules on Ru, Rh and Ir, derived from measurements, the mean absolute error was 0.33 eV (29% of the mean size) in rev-vdW-DF2, 0.49 (43%) in r²SCAN+rVV10, 0.33 (29%) in optB88-vdW and 0.29 (25%) in RPBE. In rev-vdW-DF2, all of them were too strong. RPBE's error is mostly that of NH₃ and two alkanes, which it binds too weakly or not at all. In rev-vdW-DF2, 7 differences between them of over 0.2 eV (0.61 on average) were 25% off, and 100% had the right sign. So rev-vdW-DF2 missed our pass mark (0.2 eV and 25%, with differences under 50% off and 85% right in sign). Trends between faces are barely tested. No measured case had a halogen, a precursor or a large ligand, or was on Mo or a compound."], "members": [{"member": "Al₃Sc(111)", "rev-vdW-DF2": 2.96, "r²SCAN+rVV10": 3.14, "optB88-vdW": 2.86, "RPBE": 3.71}, {"member": "Al₃Ta(110)", "rev-vdW-DF2": 3.26, "r²SCAN+rVV10": 3.6, "optB88-vdW": 3.22, "RPBE": 3.83}, {"member": "Al₃Ti(110)", "rev-vdW-DF2": 2.94, "r²SCAN+rVV10": 3.3, "optB88-vdW": 2.88, "RPBE": 3.69}, {"member": "C49-TiSi₂(021)", "rev-vdW-DF2": 2.59, "r²SCAN+rVV10": 2.95, "optB88-vdW": 2.6, "RPBE": 3.3}, {"member": "C54-TiSi₂(111)", "rev-vdW-DF2": 2.88, "r²SCAN+rVV10": 3.32, "optB88-vdW": 2.93, "RPBE": 3.68}, {"member": "C54-TiSi₂(131)", "rev-vdW-DF2": 2.43, "r²SCAN+rVV10": 2.72, "optB88-vdW": 2.45, "RPBE": 3.16}, {"member": "Co(0001)", "rev-vdW-DF2": 2.36, "r²SCAN+rVV10": 2.75, "optB88-vdW": 2.45, "RPBE": 3.2}, {"member": "CoAl(110)", "rev-vdW-DF2": 2.43, "r²SCAN+rVV10": 2.58, "optB88-vdW": 2.46, "RPBE": 3.15}, {"member": "CoSi(100)", "rev-vdW-DF2": 3.26, "r²SCAN+rVV10": 3.51, "optB88-vdW": 3.22, "RPBE": 3.77}, {"member": "CoSi₂(110)", "rev-vdW-DF2": 3.12, "r²SCAN+rVV10": 3.26, "optB88-vdW": 3.13, "RPBE": 3.74}, {"member": "CoSi₂(111)", "rev-vdW-DF2": 3.26, "r²SCAN+rVV10": 3.45, "optB88-vdW": 3.26, "RPBE": 3.84}, {"member": "CsCl-type RuSi(110)", "rev-vdW-DF2": 3.24, "r²SCAN+rVV10": 3.53, "optB88-vdW": 3.3, "RPBE": 3.97}, {"member": "Cu(111)", "rev-vdW-DF2": 3.88, "r²SCAN+rVV10": 3.89, "optB88-vdW": 3.9, "RPBE": 4.56}, {"member": "D0₂₃-ZrAl₃(110)", "rev-vdW-DF2": 3.06, "r²SCAN+rVV10": 3.44, "optB88-vdW": 3.01, "RPBE": 3.7}, {"member": "HfN(100)", "rev-vdW-DF2": 3.11, "r²SCAN+rVV10": 3.15, "optB88-vdW": 2.9, "RPBE": 3.54}, {"member": "HfSi(210)", "rev-vdW-DF2": 2.87, "r²SCAN+rVV10": 3.16, "optB88-vdW": 2.89, "RPBE": 3.58}, {"member": "Ir(100)", "rev-vdW-DF2": 1.64, "r²SCAN+rVV10": 1.77, "optB88-vdW": 1.74, "RPBE": 2.34}, {"member": "Ir(111)", "rev-vdW-DF2": 2.51, "r²SCAN+rVV10": 2.61, "optB88-vdW": 2.62, "RPBE": 3.21}, {"member": "Ir(211)", "rev-vdW-DF2": 1.49, "r²SCAN+rVV10": 1.58, "optB88-vdW": 1.64, "RPBE": 2.25}, {"member": "IrAl(110)", "rev-vdW-DF2": 2.89, "r²SCAN+rVV10": 3.02, "optB88-vdW": 2.96, "RPBE": 3.54}, {"member": "IrSi(011)", "rev-vdW-DF2": 3.19, "r²SCAN+rVV10": 3.27, "optB88-vdW": 3.31, "RPBE": 3.82}, {"member": "MnP-type RhSi(011)", "rev-vdW-DF2": 3.32, "r²SCAN+rVV10": 3.56, "optB88-vdW": 3.35, "RPBE": 3.91}, {"member": "Mo(110)", "rev-vdW-DF2": 1.04, "r²SCAN+rVV10": 1.18, "optB88-vdW": 1.11, "RPBE": 1.72}, {"member": "Mo(111)", "rev-vdW-DF2": 1.26, "r²SCAN+rVV10": 1.42, "optB88-vdW": 1.42, "RPBE": 2.07}, {"member": "Mo(321)", "rev-vdW-DF2": 1.12, "r²SCAN+rVV10": 1.26, "optB88-vdW": 1.23, "RPBE": 1.88}, {"member": "Mo₃Si(110)", "rev-vdW-DF2": 2.81, "r²SCAN+rVV10": 3.18, "optB88-vdW": 2.86, "RPBE": 3.57}, {"member": "Mo₅Si₃(110)", "rev-vdW-DF2": 2.77, "r²SCAN+rVV10": 3.09, "optB88-vdW": 2.77, "RPBE": 3.45}, {"member": "NbSi₂(10-12)", "rev-vdW-DF2": 2.11, "r²SCAN+rVV10": 2.38, "optB88-vdW": 2.09, "RPBE": 2.78}, {"member": "Ni(111)", "rev-vdW-DF2": 2.53, "r²SCAN+rVV10": 2.81, "optB88-vdW": 2.61, "RPBE": 3.31}, {"member": "NiSi(010)", "rev-vdW-DF2": 2.82, "r²SCAN+rVV10": 3.03, "optB88-vdW": 2.84, "RPBE": 3.46}, {"member": "NiSi(111)", "rev-vdW-DF2": 3.0, "r²SCAN+rVV10": 3.21, "optB88-vdW": 3.02, "RPBE": 3.65}, {"member": "NiSi₂(111)", "rev-vdW-DF2": 3.74, "r²SCAN+rVV10": 4.08, "optB88-vdW": 3.68, "RPBE": 4.26}, {"member": "Ni₂Al₃(10-11)", "rev-vdW-DF2": 2.69, "r²SCAN+rVV10": 2.93, "optB88-vdW": 2.59, "RPBE": 3.24}, {"member": "Pt(111)", "rev-vdW-DF2": 2.92, "r²SCAN+rVV10": 2.94, "optB88-vdW": 3.05, "RPBE": 3.72}, {"member": "PtSi(011)", "rev-vdW-DF2": 3.52, "r²SCAN+rVV10": 3.74, "optB88-vdW": 3.41, "RPBE": 3.81}, {"member": "Rh(100)", "rev-vdW-DF2": 1.78, "r²SCAN+rVV10": 1.89, "optB88-vdW": 1.88, "RPBE": 2.51}, {"member": "Rh(111)", "rev-vdW-DF2": 2.44, "r²SCAN+rVV10": 2.57, "optB88-vdW": 2.57, "RPBE": 3.2}, {"member": "Rh(211)", "rev-vdW-DF2": 1.49, "r²SCAN+rVV10": 1.59, "optB88-vdW": 1.61, "RPBE": 2.28}, {"member": "RhAl(110)", "rev-vdW-DF2": 3.07, "r²SCAN+rVV10": 3.29, "optB88-vdW": 3.1, "RPBE": 3.76}, {"member": "Ru(0001)", "rev-vdW-DF2": 1.84, "r²SCAN+rVV10": 1.99, "optB88-vdW": 1.96, "RPBE": 2.58}, {"member": "Ru(10-11)", "rev-vdW-DF2": 1.5, "r²SCAN+rVV10": 1.64, "optB88-vdW": 1.66, "RPBE": 2.25}, {"member": "Ru(10-15)", "rev-vdW-DF2": 1.29, "r²SCAN+rVV10": 1.45, "optB88-vdW": 1.4, "RPBE": 2.06}, {"member": "RuAl(100)", "rev-vdW-DF2": 3.45, "r²SCAN+rVV10": 3.9, "optB88-vdW": 3.39, "RPBE": 3.94}, {"member": "RuAl(110)", "rev-vdW-DF2": 2.27, "r²SCAN+rVV10": 2.43, "optB88-vdW": 2.33, "RPBE": 3.0}, {"member": "ScSi(010)", "rev-vdW-DF2": 2.98, "r²SCAN+rVV10": 3.29, "optB88-vdW": 2.87, "RPBE": 3.53}, {"member": "TaSi₂(10-12)", "rev-vdW-DF2": 2.13, "r²SCAN+rVV10": 2.39, "optB88-vdW": 2.11, "RPBE": 2.82}, {"member": "TiN(100)", "rev-vdW-DF2": 4.06, "r²SCAN+rVV10": 4.27, "optB88-vdW": 3.88, "RPBE": 4.33}, {"member": "TiSi(210)", "rev-vdW-DF2": 2.77, "r²SCAN+rVV10": 3.11, "optB88-vdW": 2.79, "RPBE": 3.53}, {"member": "Ti₅Si₃(0001)", "note": "It has no spin in r²SCAN+rVV10, which would make the slab a stronger magnet. Its energy includes rev-vdW-DF2's change with spin less the clean slab's, of -0.01 eV. It had the program's warning on its electronic state: unconfirmed state.", "rev-vdW-DF2": 0.86, "r²SCAN+rVV10": 1.06, "optB88-vdW": 0.9, "RPBE": 1.67}, {"member": "W(110)", "rev-vdW-DF2": 0.7, "r²SCAN+rVV10": 0.68, "optB88-vdW": 0.81, "RPBE": 1.34}, {"member": "ZrSi₂(021)", "rev-vdW-DF2": 2.72, "r²SCAN+rVV10": 3.03, "optB88-vdW": 2.69, "RPBE": 3.42}, {"member": "hexagonal MoSi₂(10-11)", "rev-vdW-DF2": 2.29, "r²SCAN+rVV10": 2.52, "optB88-vdW": 2.29, "RPBE": 3.09}, {"member": "tetragonal MoSi₂(110)", "rev-vdW-DF2": 2.66, "r²SCAN+rVV10": 2.93, "optB88-vdW": 2.74, "RPBE": 3.32}, {"member": "tetragonal MoSi₂(112)", "rev-vdW-DF2": 2.46, "r²SCAN+rVV10": 2.71, "optB88-vdW": 2.45, "RPBE": 3.11}, {"member": "tetragonal WSi₂(112)", "rev-vdW-DF2": 2.43, "r²SCAN+rVV10": 2.64, "optB88-vdW": 2.43, "RPBE": 3.08}, {"member": "β-Mo₂N(001)", "rev-vdW-DF2": 2.06, "r²SCAN+rVV10": 2.37, "optB88-vdW": 2.12, "RPBE": 2.85}, {"member": "γ-TiAl(110)", "rev-vdW-DF2": 2.07, "r²SCAN+rVV10": 2.32, "optB88-vdW": 2.04, "RPBE": 2.82}, {"member": "δ-Ni₂Si(100)", "rev-vdW-DF2": 3.24, "r²SCAN+rVV10": 3.48, "optB88-vdW": 3.25, "RPBE": 3.79}, {"member": "ε-TaN(10-11)", "rev-vdW-DF2": 1.87, "r²SCAN+rVV10": 2.04, "optB88-vdW": 1.85, "RPBE": 2.59}, {"member": "η₂-CuAl(001)", "rev-vdW-DF2": 3.58, "r²SCAN+rVV10": 3.97, "optB88-vdW": 3.42, "RPBE": 4.03}, {"member": "θ-CuAl₂(001)", "note": "It moves distant atoms of the slab by up to 0.54 Å, so its energy may include a change of the face itself.", "rev-vdW-DF2": 3.26, "r²SCAN+rVV10": 3.63, "optB88-vdW": 3.11, "RPBE": 3.73}, {"member": "θ-CuAl₂(101)", "rev-vdW-DF2": 3.43, "r²SCAN+rVV10": 3.63, "optB88-vdW": 3.37, "RPBE": 4.15}], "agreement": {"margin": 0.05, "all methods but RPBE": {"on_each_member's_sign": {"agree": 62, "disagree": 0}, "on_each_pair's_order": {"agree": 1702, "disagree": 56, "too_close_to_tell": 133}}, "all methods": {"on_each_member's_sign": {"agree": 62, "disagree": 0}, "on_each_pair's_order": {"agree": 1670, "disagree": 72, "too_close_to_tell": 149}}, "r²SCAN+rVV10 against rev-vdW-DF2": {"on_each_member's_sign": {"agree": 62, "disagree": 0}, "on_each_pair's_order": {"agree": 1744, "disagree": 27, "too_close_to_tell": 120}, "mean_difference": 0.224, "mean_absolute_difference_as_percent_of_the_mean_size": 8.7, "mean_absolute_difference_in_changes_between_members_as_percent_of_their_mean_size": 14.1}, "optB88-vdW against rev-vdW-DF2": {"on_each_member's_sign": {"agree": 62, "disagree": 0}, "on_each_pair's_order": {"agree": 1757, "disagree": 11, "too_close_to_tell": 123}, "mean_difference": 0.0171, "mean_absolute_difference_as_percent_of_the_mean_size": 2.7, "mean_absolute_difference_in_changes_between_members_as_percent_of_their_mean_size": 11.1}, "RPBE against rev-vdW-DF2": {"on_each_member's_sign": {"agree": 62, "disagree": 0}, "on_each_pair's_order": {"agree": 1732, "disagree": 20, "too_close_to_tell": 139}, "mean_difference": 0.669, "mean_absolute_difference_as_percent_of_the_mean_size": 26.0, "mean_absolute_difference_in_changes_between_members_as_percent_of_their_mean_size": 14.7}}}]}